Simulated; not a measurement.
{"formula": "HfSnSe3", "space_group": "Pnma", "property": "Bader charges", "method": {"name": "r²SCAN+rVV10, with Bader's analysis of the density", "program": "our DFT code", "known_error": "In our tests on over 100 crystals, our DFT code's and VASP's mean charges of an element differed by 0.01 e in the median, and by about 0.3 e at most, in perchlorates, where our DFT code's match a calculation with all the electrons."}, "notes": ["Sites are numbered by element in the order of the structure's list, and are given only where an element's atoms differ by 0.05 e or more.", "A Bader charge is not an oxidation state: in a salt it's usually smaller, and in an alloy it also counts how the atoms share the space.", "Our own script averages the atoms' charges, and gives any maximum of the density on a bond between two like atoms of a non-metal or metalloid to those atoms.", "The values leave out spin–orbit coupling."], "caution": "The crystal's structure or ground state is in some doubt; see the notes after the results.", "values": {"mean_charges_e": {"Hf": 2.09, "Sn": 0.93, "Se": -1.01}, "charges_of_unlike_sites_e": {"Se1": -1.1, "Se2": -1.02, "Se3": -0.9}, "mean_basin_volumes_Å3": {"Hf": 13.2, "Sn": 26.5, "Se": 31.5}}, "structure": {"cell": {"a": 9.642, "b": 3.829, "c": 14.541}, "sites": [["Hf", "4c", 0.1577, 0.25, 0.0504], ["Sn", "4c", 0.0502, 0.25, 0.6664], ["Se", "4c", 0.0175, 0.25, 0.8912], ["Se", "4c", 0.1723, 0.25, 0.4906], ["Se", "4c", 0.2646, 0.25, 0.218]], "relaxed_in": "r²SCAN+rVV10", "starting_structure": "a calculated one from the Alexandria database"}, "ground_state": {"method": "r²SCAN+rVV10", "program": "our DFT code", "energy_above_hull_meV_per_atom": 1, "magnetic_order": "none"}, "notes_on_the_results": {"notes": ["The remaining notes are on the crystal's structure and ground state.", "At its size, the gap in r²SCAN+rVV10 is typically 20 to 40% too narrow, by our tests, and can be under half the real one."]}, "run_times": {"this_property": ["Our DFT code, r²SCAN+rVV10 single point with Bader charges (20 atoms, 72 k-points): 29 s on 16 vCPUs (AMD EPYC)."]}}